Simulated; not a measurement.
{"material": "amorphous Hf₇₃La₂₁Ti₆ oxide", "nominal_atomic_percent": {"Hf": 25.22, "La": 7.25, "O": 65.46, "Ti": 2.07}, "how_its_cells_were_made": "The learned potential PET-MAD-S 1.6 cooled 6 melts of about 100 atoms (starting temperature 4200 to 4500 K) at 93 to 99 K/ps, with its pressure corrected to DFT's, to 45% of their starting temperature, and then to 300 K in a few ps. VASP, in r²SCAN+rVV10 without spin, then relaxed each glass's atoms and volume at 0 K. Springs kept the hot anions from pairing. So fast a quench leaves more disorder than a real glass has, and the composition may really crystallise or unmix.", "cell": "Number 4 of 6. One cell's values scatter about the glass's.", "atoms_in_the_cell": {"Hf": 26, "La": 8, "O": 68, "Ti": 2}, "structure": {"method": "A learned potential's quench, last relaxed in r²SCAN+rVV10 by our DFT code.", "cubic_cell_side_angstrom": 11.311, "positions_angstrom": {"Hf": [[4.46, 10.22, 1.74], [8.78, 1.16, 5.68], [1.44, 11.14, 1.4], [2.44, 2.19, 6.75], [8.28, 2.58, 2.75], [4.03, 9.49, 9.72], [5.13, 3.46, 7.76], [10.12, 5.1, 1.49], [8.41, 4.51, 7.07], [5.82, 7.17, 0.96], [5.66, 8.35, 4.1], [3.48, 5.34, 4.69], [0.71, 5.14, 6.67], [0.23, 2.64, 0.13], [0.65, 6.45, 3.85], [8.51, 6.37, 4.12], [10.45, 9.61, 3.91], [1.75, 8.36, 7.83], [0.48, 11.11, 6.75], [7.58, 10.54, 1.39], [7.1, 5.02, 10.39], [9.88, 8.3, 0.96], [10.86, 2.5, 7.95], [2.88, 1.36, 10.06], [2.35, 10.11, 4.3], [7.57, 8.8, 9.88]], "La": [[10.36, 10.93, 9.85], [10.4, 6.19, 9.65], [3.94, 4.13, 1.03], [4.98, 1.85, 3.95], [5.6, 6.84, 7.4], [5.06, 10.69, 6.84], [2.23, 7.61, 0.91], [0.38, 2.58, 3.77]], "O": [[0.85, 6.62, 8.03], [1.33, 1.08, 8.23], [0.4, 1.77, 6.03], [10.03, 3.02, 1.59], [8.12, 10.58, 10.66], [3.95, 6.32, 0.44], [2.51, 9.53, 2.22], [3.46, 0.32, 2.94], [10.35, 4.58, 7.85], [5.83, 0.02, 0.66], [9.96, 10.62, 5.58], [9.96, 6.96, 2.74], [1.35, 9.35, 5.99], [4.51, 1.94, 6.25], [5.92, 9.42, 8.82], [4.62, 2.14, 11.04], [10.0, 0.62, 7.65], [8.15, 5.64, 8.7], [2.29, 8.47, 9.83], [3.81, 11.22, 8.81], [4.63, 8.16, 2.4], [9.12, 8.29, 4.96], [2.43, 0.31, 5.77], [9.44, 2.89, 6.38], [2.51, 6.2, 3.06], [7.28, 2.0, 4.49], [8.76, 5.8, 0.13], [7.44, 11.07, 6.34], [6.15, 5.2, 0.85], [11.29, 6.91, 0.65], [4.77, 6.85, 5.04], [11.17, 4.56, 11.11], [10.61, 5.62, 5.24], [7.05, 3.15, 7.42], [0.41, 9.78, 8.3], [7.62, 8.5, 0.77], [9.62, 1.49, 3.87], [1.28, 3.6, 7.8], [1.86, 6.42, 5.56], [3.78, 8.53, 7.72], [3.17, 10.97, 0.13], [4.24, 9.69, 4.83], [4.42, 4.84, 6.56], [1.17, 1.78, 1.83], [5.49, 4.91, 9.07], [0.72, 8.44, 3.65], [7.59, 5.8, 5.83], [7.25, 3.02, 10.59], [6.99, 7.12, 3.11], [0.35, 4.77, 2.78], [6.23, 10.18, 2.93], [8.63, 4.61, 3.08], [6.58, 8.66, 5.98], [6.2, 2.7, 1.98], [9.62, 8.38, 10.29], [0.62, 11.05, 3.52], [3.54, 2.55, 8.52], [8.49, 8.8, 7.98], [4.1, 3.9, 3.44], [0.95, 0.67, 10.88], [9.25, 9.8, 2.4], [2.15, 3.06, 10.95], [10.4, 2.15, 9.84], [8.11, 1.14, 1.36], [4.83, 8.9, 0.12], [2.03, 3.81, 5.38], [0.01, 9.76, 0.81], [6.47, 7.11, 10.26]], "Ti": [[6.34, 1.87, 0.35], [8.27, 9.37, 6.33]]}}, "density": {"method": "The volume that VASP's r²SCAN+rVV10 gave after the learned potential's quench.", "known_error": "It was 4% from the measured density (root mean square) in 45 oxide glasses and dense films.", "g_per_cm3": 7.96}, "thermal_conductivity": {"method": "Calculated by the harmonic theory of Allen and Feldman, in r²SCAN+rVV10 without spin, by our plane-wave PAW DFT code. That relaxed the cell's atoms again at its volume, to 0.003 eV/Å, and found its force constants by perturbation theory, at 500 eV and Γ. They were interpolated to 4×4×4 wavevectors, with the long-ranged forces of the Born charges. A mode's diffusivity sums its couplings to the others by the heat flux, and we gave that sum's delta function a Gaussian's standard deviation of 1 meV, which is four spacings of the lower half of the modes. The modes have Bose–Einstein statistics, and the structure is frozen at every temperature. Anharmonicity, the long free paths of sound waves, any electrons' heat and a film's interfaces are left out.", "known_error": "It usually reads low, and it failed its check on films. For about 55 bulk oxide glasses at room temperature, it gave a median 0.8 of the measured value, and 0.65 to 1.1 for eight in ten. About a quarter of those were measured as diffusivities, which we multiplied by our own heat capacities. For 19 oxide and nitride films the median was 0.8 too, but that range was 0.5 to 1.6, and it predicted the changes between one laboratory's films no better than assuming none. In–Zn and In–Ga–Zn oxides read 0.45 to 0.75, and no oxide of Hf or Zr could be checked. Other temperatures are nearly unchecked, and the cold values can be much lower still, as Si₃N₄'s was at 100 K.", "at_300_k_w_per_m_k": 0.739, "along_x_y_and_z_at_300_k_w_per_m_k": [0.716, 0.756, 0.744], "by_temperature_w_per_m_k": {"100 K": 0.382, "150 K": 0.513, "200 K": 0.613, "250 K": 0.686, "300 K": 0.739, "400 K": 0.804, "500 K": 0.84, "600 K": 0.861}}, "dielectric_response": {"method": "Perturbation theory in r²SCAN+rVV10 by our DFT code, on a shifted 2×2×2 mesh, with the ions' part from the harmonic modes at Γ. One soft mode can dominate that part in a cell.", "known_error": "These weren't themselves checked against measurements. In 356 oxide cells both constants were a median 2% above those of a method in VASP, whose static constant erred by about 25% against measured oxides. That one was 1.6 to 1.8 times too high for five of nine films with much La or Zr, and only 0.4 to 0.6 of the four highest measured constants, those of Nb₂O₅, SrTa₂O₆, LaLuO₃ and a bismuth borate.", "electronic_dielectric_constant": 4.14, "static_dielectric_constant": 18.4, "mean_born_charges_e": {"Hf": 4.82, "La": 4.24, "O": -2.47, "Ti": 4.34}}, "run_times": ["r²SCAN+rVV10 relaxation, perturbation theory with a field and Allen–Feldman sums in our DFT code (104 atoms): 1,049 s on 16 vCPUs (AMD EPYC)."]}